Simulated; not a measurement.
{"material": "amorphous Al₄₉Ta₃₀Hf₂₁ oxide", "family": "amorphous high-κ oxides", "design": {"base": "Al", "second": "Hf", "second_percent": 21, "third": "Ta", "third_percent": 30, "fourth": null, "fourth_percent": 0, "nitrogen": 0}, "nominal_atomic_percent": {"Al": 16.87, "Hf": 7.23, "O": 65.58, "Ta": 10.33}, "method": "One cell of this glass, which learned potentials quenched from the melt and DFT then relaxed. One cell's values scatter about the glass's. Springs kept the hot anions from pairing. So fast a quench leaves more disorder than a real glass has, and the composition may really crystallise or unmix. VASP then calculated the cells in r²SCAN+rVV10 at one k-point, without spin. A cell counts as relaxed if no force is over 0.15 eV/Å. A learned potential proposes how the ions follow a strain or a field, and directions in which it slides are pinned. That can leave one cell's modulus a fifth too high. The moduli are Voigt's averages, an upper bound. Neighbours are counted within 1.32 times the cation's usual distance to its three nearest anions, and their means are over the cations. The mean bond length averages each kind of bond's median. The formation energy is from the elements' crystals and molecules, whose runs had their own cutoff and k-meshes, with no correction. The electrons' responses are plain r²SCAN's. The spectrum is of independent electrons on a finer mesh, with the empty bands raised by HSE06's shift. Tauc's line is fitted where α is 30,000 to 200,000 per cm, and no gap is given where it ends well below the cells' lowest transitions. The index is at 633 nm, from ε∞ in a finite field, with that spectrum's dispersion.", "check_against_measurements": {"summary": "Against measurements on dense films and bulk glasses of oxides and oxynitrides, this method's mean error, and its root-mean-square error in a change, were: density 1% low and 5% (45 cases); Young's modulus 18% low and 21% (29 cases); index 1% high and 3% (34 cases); dielectric constant κ 3% low and 37% (76 cases); Tauc gap 13% low and 23% (31 cases, and 1 with no value). Over amorphous materials of all sorts, they were 1% high and 2% for 50 bond lengths, and 1% high and 13% for 53 coordination numbers. No formation energy or thermal conductivity was compared.", "properties": {"density": {"bar": "met", "least_change_taken_as_resolved": "12%"}, "Young's modulus": {"bar": "missed, with an error in a change of 21% (23% among films), against a bar of 11% and 64% for predicting no change", "least_change_taken_as_resolved": "26%"}, "refractive index": {"bar": "missed, with an error in a change of 4.1% among films, against a bar of 3.5% and 19% for predicting no change", "least_change_taken_as_resolved": "7%"}, "dielectric constant κ": {"bar": "missed, with an error in a change of 37% (45% among films), against a bar of 15% and 90% for predicting no change", "least_change_taken_as_resolved": "57%"}, "Tauc gap": {"bar": "missed, with an error in a change of 23%, against a bar of 9% and 39% for predicting no change", "least_change_taken_as_resolved": "26%"}, "mean bond length": {"bar": "missed, with an error in a change of 2.7% among films, against a bar of 2% and 22% for predicting no change", "least_change_taken_as_resolved": "4%"}, "mean coordination number": {"bar": "missed, with an error in a change of 13% (15% among films), against a bar of 10% and 69% for predicting no change", "least_change_taken_as_resolved": "17%"}}}, "atoms_in_the_cell": {"Al": 18, "Hf": 7, "O": 66, "Ta": 10}, "density_g_per_cm3": 6.066, "youngs_modulus_gpa": 122.785, "mean_coordination": 5.143, "mean_bond_length_angstrom": 1.916, "formation_energy_ev_per_atom": -3.249, "static_dielectric_constant": 11.85, "refractive_index": 1.888, "tauc_gap_ev": 5.025, "bulk_modulus_gpa": 102.801, "shear_modulus_gpa": 47.191, "electronic_dielectric_constant": 3.465, "hse06_gap_between_levels_at_gamma_ev": 4.767, "failures": [], "structure_from_the_learned_potential": {"cubic_cell_side_angstrom": 10.824, "positions_angstrom": {"Al": [[0.517, 6.835, 2.306], [0.985, 8.408, 9.693], [7.826, 6.176, 3.559], [3.332, 5.735, 6.552], [7.825, 0.293, 4.619], [2.492, 5.515, 3.772], [5.647, 4.377, 4.91], [9.738, 9.077, 1.264], [10.644, 6.709, 5.285], [8.447, 3.384, 4.887], [1.172, 10.763, 1.202], [2.853, 6.474, 0.119], [6.661, 1.517, 2.5], [10.686, 0.941, 3.386], [6.728, 9.028, 2.79], [2.101, 0.491, 4.639], [9.462, 8.794, 4.05], [6.658, 2.887, 10.344]], "Hf": [[3.475, 9.244, 7.171], [9.401, 1.384, 0.392], [0.189, 9.742, 7.106], [0.794, 3.507, 1.196], [0.788, 3.579, 5.778], [0.75, 5.262, 8.571], [3.558, 8.601, 2.009]], "O": [[4.968, 5.781, 5.734], [9.565, 10.787, 4.322], [6.7, 10.738, 3.252], [9.685, 3.466, 0.318], [1.507, 6.754, 9.871], [3.204, 7.485, 6.076], [2.102, 7.188, 1.6], [4.48, 0.164, 7.345], [2.701, 2.456, 7.3], [1.453, 0.094, 3.048], [1.861, 9.124, 8.331], [0.835, 1.745, 4.869], [3.049, 1.24, 9.569], [1.982, 10.174, 5.968], [5.36, 10.722, 10.582], [9.157, 6.916, 4.368], [0.956, 6.313, 3.953], [7.439, 1.862, 0.904], [4.208, 9.161, 3.871], [0.005, 5.42, 1.371], [9.377, 7.551, 0.189], [5.506, 8.71, 6.252], [7.699, 2.063, 3.914], [2.276, 4.276, 2.566], [0.403, 3.344, 7.727], [2.676, 2.341, 1.231], [8.389, 8.847, 2.471], [2.561, 4.647, 5.316], [0.702, 1.343, 10.797], [9.765, 5.629, 9.37], [9.217, 1.603, 9.239], [8.849, 10.02, 10.626], [8.123, 7.822, 7.605], [10.612, 8.486, 5.569], [4.948, 2.873, 10.804], [6.65, 2.085, 8.758], [3.816, 5.12, 0.611], [10.059, 3.992, 4.715], [3.741, 6.708, 3.42], [7.388, 4.45, 10.434], [10.372, 8.481, 8.657], [3.01, 10.4, 1.123], [3.641, 1.302, 4.825], [7.009, 0.477, 6.26], [8.124, 5.711, 1.935], [9.027, 10.413, 7.369], [7.338, 4.749, 4.57], [4.963, 1.778, 2.123], [4.918, 4.187, 3.321], [10.505, 2.341, 2.341], [8.564, 2.689, 6.526], [6.946, 7.596, 10.203], [2.735, 5.341, 8.068], [5.54, 8.831, 1.523], [5.491, 3.096, 6.073], [3.948, 7.837, 0.105], [6.443, 7.404, 3.758], [0.327, 5.696, 6.605], [4.539, 8.473, 8.666], [1.326, 3.772, 10.008], [0.601, 0.697, 8.02], [10.172, 0.016, 1.749], [6.938, 9.701, 8.81], [0.691, 9.301, 0.313], [10.694, 8.393, 2.681], [7.9, 9.222, 5.053]], "Ta": [[8.084, 1.417, 7.758], [7.267, 9.279, 6.857], [4.79, 7.599, 4.778], [1.408, 2.052, 8.925], [4.059, 1.096, 0.314], [8.953, 5.27, 0.254], [5.529, 8.813, 10.181], [8.57, 8.492, 9.505], [4.031, 3.66, 1.753], [4.23, 1.779, 6.491]]}}, "structure_relaxed_by_dft": {"cubic_cell_side_angstrom": 10.799, "positions_angstrom": {"Al": [[0.498, 6.82, 2.3], [0.987, 8.395, 9.682], [7.799, 6.162, 3.55], [3.332, 5.722, 6.545], [7.796, 0.294, 4.609], [2.494, 5.507, 3.753], [5.643, 4.367, 4.902], [9.719, 9.065, 1.266], [10.619, 6.693, 5.266], [8.449, 3.383, 4.849], [1.172, 10.746, 1.207], [2.839, 6.452, 0.109], [6.643, 1.514, 2.488], [10.665, 0.942, 3.388], [6.705, 8.999, 2.793], [2.116, 0.49, 4.633], [9.437, 8.783, 4.045], [6.632, 2.876, 10.303]], "Hf": [[3.472, 9.223, 7.172], [9.378, 1.376, 0.392], [0.196, 9.722, 7.093], [0.794, 3.492, 1.193], [0.8, 3.582, 5.763], [0.73, 5.258, 8.555], [3.53, 8.562, 2.021]], "O": [[4.961, 5.772, 5.721], [9.541, 10.765, 4.319], [6.675, 10.714, 3.237], [9.668, 3.452, 0.303], [1.481, 6.735, 9.854], [3.192, 7.467, 6.065], [2.082, 7.151, 1.591], [4.483, 0.151, 7.363], [2.694, 2.451, 7.284], [1.459, 0.095, 3.045], [1.867, 9.113, 8.331], [0.843, 1.741, 4.864], [3.045, 1.238, 9.545], [1.987, 10.144, 5.958], [5.362, 10.681, 10.559], [9.134, 6.904, 4.35], [0.955, 6.298, 3.94], [7.414, 1.859, 0.891], [4.208, 9.164, 3.866], [10.788, 5.403, 1.371], [9.371, 7.527, 0.225], [5.492, 8.698, 6.239], [7.685, 2.06, 3.893], [2.268, 4.27, 2.553], [0.394, 3.338, 7.706], [2.667, 2.329, 1.232], [8.367, 8.835, 2.463], [2.569, 4.642, 5.299], [0.699, 1.341, 10.774], [9.711, 5.659, 9.338], [9.194, 1.603, 9.213], [8.836, 9.981, 10.604], [8.111, 7.789, 7.592], [10.588, 8.467, 5.556], [4.932, 2.867, 10.779], [6.614, 2.085, 8.714], [3.818, 5.116, 0.594], [10.057, 3.998, 4.679], [3.722, 6.721, 3.401], [7.365, 4.436, 10.396], [10.356, 8.473, 8.642], [3.001, 10.377, 1.121], [3.652, 1.3, 4.832], [6.973, 0.489, 6.241], [8.087, 5.686, 1.93], [9.002, 10.392, 7.322], [7.331, 4.74, 4.557], [4.942, 1.771, 2.119], [4.909, 4.192, 3.315], [10.476, 2.334, 2.339], [8.572, 2.688, 6.486], [6.932, 7.539, 10.18], [2.716, 5.325, 8.056], [5.515, 8.779, 1.527], [5.502, 3.093, 6.063], [3.903, 7.84, 0.1], [6.43, 7.382, 3.747], [0.323, 5.681, 6.588], [4.548, 8.414, 8.64], [1.319, 3.771, 9.98], [0.593, 0.698, 7.982], [10.147, 0.018, 1.753], [6.946, 9.673, 8.803], [0.69, 9.287, 0.321], [10.677, 8.387, 2.687], [7.868, 9.205, 5.034]], "Ta": [[8.067, 1.425, 7.724], [7.257, 9.256, 6.852], [4.779, 7.593, 4.777], [1.401, 2.055, 8.902], [4.051, 1.077, 0.317], [8.926, 5.259, 0.255], [5.517, 8.768, 10.171], [8.559, 8.435, 9.494], [4.023, 3.656, 1.741], [4.249, 1.77, 6.502]]}}, "run_times": ["melt and quench on the learned potential PET-MAD-S 1.6 (with VASP's single points, to correct its pressure), 6 runs (96 to 102 atoms): 5,918 to 6,504 s each on 4 vCPUs (AMD EPYC).", "r²SCAN+rVV10 relaxation in VASP, 6 runs (96 to 102 atoms): 287 to 862 s each on 16 vCPUs (AMD EPYC).", "r²SCAN response to a field in VASP, 4 runs (96 to 102 atoms): 714 to 1,773 s each on 16 vCPUs (AMD EPYC, Intel Xeon).", "r²SCAN+rVV10 force constants in VASP, 4 runs (96 to 102 atoms): 488 to 749 s each on 16 vCPUs (AMD EPYC).", "r²SCAN+rVV10 elastic constants in VASP, 6 runs (96 to 102 atoms): 841 to 1,891 s each on 16 vCPUs (AMD EPYC).", "HSE06 levels in VASP, 4 runs (96 to 102 atoms): 171 to 301 s each on 16 vCPUs (AMD EPYC).", "r²SCAN optical spectrum in VASP, 4 runs (96 to 102 atoms): 482 to 840 s each on 16 vCPUs (AMD EPYC)."]}